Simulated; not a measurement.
{"material": "amorphous Hf₅₉Ta₄₁ oxide", "family": "amorphous high-κ oxides", "design": {"base": "Hf", "second": "Ta", "second_percent": 41, "third": null, "third_percent": 0, "fourth": null, "fourth_percent": 0, "nitrogen": 0}, "nominal_atomic_percent": {"Hf": 18.41, "O": 68.8, "Ta": 12.79}, "method": "One cell of this glass, which learned potentials quenched from the melt and DFT then relaxed. One cell's values scatter about the glass's. Springs kept the hot anions from pairing. So fast a quench leaves more disorder than a real glass has, and the composition may really crystallise or unmix. VASP then calculated the cells in r²SCAN+rVV10 at one k-point, without spin. A learned potential proposes how the ions follow a strain or a field, and directions in which it slides are pinned. That can leave one cell's modulus a fifth too high. The moduli are Voigt's averages, an upper bound. Neighbours are counted within 1.32 times the cation's usual distance to its three nearest anions, and their means are over the cations. The mean bond length averages each kind of bond's median. The formation energy is from the elements' crystals and molecules, with no correction. The electrons' responses are plain r²SCAN's. The spectrum is of independent electrons on a finer mesh, with the empty bands raised by HSE06's shift. Tauc's line is fitted where α is 30,000 to 200,000 per cm, and no gap is given where it ends well below the cells' lowest transitions. The index is at 633 nm, from ε∞ in a finite field, with that spectrum's dispersion.", "check_against_measurements": {"summary": "Against measurements on dense films and bulk glasses of oxides and oxynitrides, this method's mean error, and its root-mean-square error in a change, were: density 1% low and 5% (45 cases); Young's modulus 18% low and 21% (29 cases); index 1% high and 3% (34 cases); dielectric constant κ 3% low and 37% (76 cases); Tauc gap 13% low and 23% (31 cases, and 1 with no value). Over amorphous materials of all sorts, they were 1% high and 2% for 50 bond lengths, and 1% high and 13% for 53 coordination numbers. No formation energy or thermal conductivity was compared.", "properties": {"density": {"bar": "met", "least_change_taken_as_resolved": "12%"}, "Young's modulus": {"bar": "missed, with an error in a change of 21% (23% among films), against a bar of 11% and 64% for predicting no change", "least_change_taken_as_resolved": "26%"}, "refractive index": {"bar": "missed, with an error in a change of 4.1% among films, against a bar of 3.5% and 19% for predicting no change", "least_change_taken_as_resolved": "7%"}, "dielectric constant κ": {"bar": "missed, with an error in a change of 37% (45% among films), against a bar of 15% and 90% for predicting no change", "least_change_taken_as_resolved": "57%"}, "Tauc gap": {"bar": "missed, with an error in a change of 23%, against a bar of 9% and 39% for predicting no change", "least_change_taken_as_resolved": "26%"}, "mean bond length": {"bar": "missed, with an error in a change of 2.7% among films, against a bar of 2% and 22% for predicting no change", "least_change_taken_as_resolved": "4%"}, "mean coordination number": {"bar": "missed, with an error in a change of 13% (15% among films), against a bar of 10% and 69% for predicting no change", "least_change_taken_as_resolved": "17%"}}}, "atoms_in_the_cell": {"Hf": 18, "O": 66, "Ta": 12}, "density_g_per_cm3": 8.766, "youngs_modulus_gpa": 112.549, "mean_coordination": 6.0, "mean_bond_length_angstrom": 2.057, "formation_energy_ev_per_atom": -3.412, "static_dielectric_constant": 20.335, "refractive_index": 2.112, "tauc_gap_ev": 4.864, "bulk_modulus_gpa": 98.807, "shear_modulus_gpa": 42.953, "electronic_dielectric_constant": 4.309, "hse06_gap_between_levels_at_gamma_ev": 4.81, "failures": [], "structure_from_the_learned_potential": {"cubic_cell_side_angstrom": 10.781, "positions_angstrom": {"Hf": [[7.04, 8.215, 9.965], [7.074, 3.115, 10.479], [8.441, 0.463, 7.951], [3.844, 8.183, 5.93], [6.02, 7.966, 2.75], [7.735, 2.502, 5.364], [9.005, 3.797, 2.651], [8.088, 5.756, 4.816], [9.225, 6.89, 7.833], [0.481, 7.789, 10.173], [0.775, 9.902, 7.707], [8.537, 9.317, 5.173], [5.374, 4.549, 3.081], [2.08, 1.517, 5.483], [10.166, 1.869, 10.406], [2.735, 7.316, 2.32], [5.792, 0.283, 10.474], [10.594, 1.075, 3.189]], "O": [[2.605, 6.341, 5.881], [4.51, 4.703, 4.865], [5.576, 1.885, 9.059], [2.585, 7.593, 0.187], [9.204, 10.304, 3.434], [1.962, 5.343, 2.059], [8.246, 7.387, 6.028], [9.14, 7.82, 9.766], [5.006, 7.074, 9.48], [6.618, 9.133, 4.482], [10.547, 5.919, 6.268], [7.237, 6.968, 8.376], [6.525, 7.091, 0.796], [4.498, 6.224, 1.95], [0.257, 7.893, 8.052], [6.426, 6.323, 3.755], [9.179, 4.995, 8.222], [4.096, 10.549, 9.079], [3.855, 3.349, 2.433], [10.589, 8.468, 1.16], [0.759, 5.815, 10.023], [7.009, 10.077, 8.872], [2.169, 3.467, 4.617], [5.354, 7.038, 6.458], [4.089, 7.946, 3.826], [0.691, 0.329, 4.747], [1.786, 8.849, 6.036], [7.211, 3.925, 3.744], [2.769, 2.506, 9.288], [8.072, 8.194, 2.638], [0.097, 3.152, 2.927], [3.434, 4.89, 10.374], [10.204, 8.318, 4.778], [10.113, 0.526, 1.237], [0.029, 3.187, 9.029], [8.314, 1.681, 9.663], [9.213, 5.635, 3.199], [10.356, 0.384, 8.924], [6.479, 1.717, 0.859], [7.522, 0.331, 5.908], [2.548, 9.375, 2.108], [1.557, 4.477, 7.62], [1.213, 3.185, 0.492], [1.358, 7.08, 3.673], [2.262, 0.482, 7.298], [4.016, 0.726, 0.7], [9.56, 9.848, 6.925], [8.84, 1.991, 3.766], [6.179, 4.399, 1.134], [5.167, 9.127, 0.031], [7.67, 9.819, 0.53], [1.846, 1.394, 2.512], [3.656, 2.488, 6.6], [3.379, 8.173, 7.945], [6.19, 4.738, 9.46], [4.697, 10.025, 6.173], [3.619, 0.631, 4.294], [5.896, 1.877, 4.768], [6.914, 4.685, 6.366], [0.489, 2.426, 6.383], [8.704, 2.349, 7.162], [8.911, 3.368, 0.677], [1.638, 9.421, 9.536], [5.243, 10.254, 2.81], [4.248, 4.798, 7.606], [9.2, 4.051, 5.405]], "Ta": [[3.573, 8.712, 9.66], [10.327, 3.883, 7.056], [0.816, 7.314, 5.397], [5.922, 5.682, 7.584], [9.086, 9.44, 1.708], [3.381, 0.197, 2.33], [3.816, 1.513, 8.255], [5.095, 5.692, 0.05], [1.981, 3.554, 2.323], [3.124, 4.503, 6.048], [5.539, 0.036, 4.706], [1.687, 4.246, 9.599]]}}, "structure_relaxed_by_dft": {"cubic_cell_side_angstrom": 10.685, "positions_angstrom": {"Hf": [[6.982, 8.145, 9.868], [7.013, 3.069, 10.336], [8.349, 0.45, 7.885], [3.842, 8.165, 5.874], [5.946, 7.935, 2.681], [7.643, 2.538, 5.321], [8.9, 3.758, 2.554], [8.033, 5.73, 4.68], [9.154, 6.855, 7.743], [0.487, 7.707, 10.09], [0.77, 9.814, 7.611], [8.429, 9.214, 5.123], [5.32, 4.51, 3.051], [2.049, 1.492, 5.392], [10.113, 1.824, 10.323], [2.671, 7.251, 2.293], [5.745, 0.27, 10.453], [10.446, 1.052, 3.197]], "O": [[2.608, 6.328, 5.855], [4.443, 4.69, 4.808], [5.583, 1.877, 8.983], [2.541, 7.5, 0.18], [9.072, 10.217, 3.412], [1.954, 5.279, 2.009], [8.148, 7.305, 5.953], [9.081, 7.824, 9.66], [4.989, 7.057, 9.393], [6.494, 9.038, 4.476], [10.454, 5.849, 6.225], [7.188, 6.921, 8.283], [6.538, 6.995, 0.789], [4.451, 6.192, 1.911], [0.317, 7.801, 7.933], [6.34, 6.282, 3.69], [9.06, 4.966, 8.18], [4.102, 10.435, 9.015], [3.839, 3.255, 2.405], [10.525, 8.298, 1.21], [0.705, 5.736, 9.955], [6.913, 9.975, 8.825], [2.138, 3.475, 4.519], [5.338, 7.0, 6.382], [4.035, 7.906, 3.773], [0.547, 0.334, 4.836], [1.805, 8.826, 5.928], [7.157, 3.925, 3.686], [2.771, 2.46, 9.173], [8.014, 8.091, 2.736], [0.06, 3.106, 2.893], [3.411, 4.834, 10.269], [10.116, 8.252, 4.737], [10.046, 0.454, 1.235], [0.029, 3.139, 8.93], [8.243, 1.598, 9.595], [9.16, 5.596, 3.081], [10.279, 0.384, 8.807], [6.443, 1.717, 0.898], [7.424, 0.354, 5.857], [2.484, 9.306, 2.07], [1.567, 4.482, 7.585], [1.197, 3.07, 0.499], [1.316, 6.948, 3.648], [2.266, 0.476, 7.212], [3.93, 0.772, 0.668], [9.414, 9.678, 6.903], [8.7, 1.98, 3.702], [6.137, 4.348, 1.103], [5.092, 9.023, 0.155], [7.574, 9.703, 0.587], [1.814, 1.361, 2.646], [3.616, 2.491, 6.501], [3.323, 8.101, 7.866], [6.169, 4.719, 9.34], [4.683, 10.018, 6.211], [3.59, 0.567, 4.29], [5.809, 1.936, 4.704], [6.857, 4.58, 6.252], [0.552, 2.476, 6.323], [8.662, 2.339, 7.099], [8.866, 3.335, 0.591], [1.617, 9.363, 9.463], [5.222, 10.208, 2.758], [4.231, 4.767, 7.545], [9.134, 4.027, 5.312]], "Ta": [[3.54, 8.636, 9.587], [10.209, 3.865, 6.999], [0.826, 7.256, 5.375], [5.914, 5.62, 7.478], [9.022, 9.304, 1.719], [3.363, 0.199, 2.31], [3.823, 1.471, 8.138], [5.071, 5.649, 0.045], [1.964, 3.502, 2.356], [3.072, 4.471, 6.021], [5.508, 0.077, 4.696], [1.673, 4.181, 9.542]]}}, "run_times": ["melt and quench on the learned potential PET-MAD-S 1.6, 6 runs (96 to 103 atoms): 3,881 to 7,581 s each on 4 vCPUs (AMD EPYC, Intel Xeon).", "r²SCAN+rVV10 relaxation in VASP, 6 runs (96 to 103 atoms): 261 to 752 s each on 16 vCPUs (AMD EPYC, Intel Xeon).", "r²SCAN response to a field in VASP, 4 runs (96 to 103 atoms): 827 to 2,095 s each on 16 vCPUs (AMD EPYC, Intel Xeon).", "r²SCAN+rVV10 force constants in VASP, 4 runs (96 to 103 atoms): 476 to 887 s each on 16 vCPUs (AMD EPYC, Intel Xeon).", "r²SCAN+rVV10 elastic constants in VASP, 6 runs (96 to 103 atoms): 1,037 to 1,382 s each on 16 vCPUs (AMD EPYC, Intel Xeon).", "HSE06 levels in VASP, 4 runs (96 to 103 atoms): 204 to 336 s each on 16 vCPUs (AMD EPYC, Intel Xeon).", "r²SCAN optical spectrum in VASP, 4 runs (96 to 103 atoms): 518 to 847 s each on 16 vCPUs (AMD EPYC, Intel Xeon)."]}